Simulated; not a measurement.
{"series": "A surface atom takes its neighbour's end group and leaves with two (the surface: Si(100)-(2×1), with one X on each dimer atom; the site: 1; the atom's end groups: X; the atom's bonds to the solid: 3; the strain, in %: -2; the group that moves: X)", "what_changes": "the halogen X", "about": "These values are gathered from the members' own records, and the series may have further members that aren't given here. A pair of members is compared in the methods that have both. The methods disagree on it if two put it in opposite orders, each by more than any stated margin, and it's otherwise too close to tell if one is within that margin. Signs are counted likewise. A percentage is null where the mean size is within the margin. Agreement between methods doesn't show that they're right.", "quantities": [{"quantity": "the largest rise on the whole way from the reactants to the products, any desorption included, in eV", "methods_and_checks": ["Plane-wave PAW DFT on slabs in VASP 6.6.1, with no zero-point terms. A learned potential proposed the structures, r²SCAN+rVV10 converged them, and any other method is a single point on those. Against seven measured activation energies of eliminations from silanes, halodisilanes and germanes in the gas, r²SCAN+rVV10 with zero-point terms was off by 0.18 eV on average (8%), and missed our mark on the changes between like reactions (0.28 eV off, or about 100% of their mean size). On those molecules ωB97M-V (7%) and CCSD(T) (5%) met our marks. Taking SiF₂, SiCl₂, GeCl₂ or GeBr₂ out of a whole dimer on a perfect (100) terrace needed about twice the energy that their measured desorption temperatures imply (2.1 eV or 93% more, for an assumed prefactor of 10¹⁴ per second), which missed our mark, so a real face probably loses them by another route. These checks, and any counts of repeated searches, are from calculations in our DFT code, another code. The quickest 26 of 28 steps that were searched afresh in both codes had the same sort of outcome, though in one a search found only a part of the path. Their r²SCAN+rVV10 barriers and other energies differed by a mean 0.018 eV (under 2%), and by at most 0.05 eV but for two reaction energies (0.13 and 0.28 eV), whose searches probably found different products. The other 2 weren't compared. RPBE has no dispersion term, so can put a state that dispersion binds, as it does a large adsorbed molecule, far too high. The methods' agreement is therefore also counted without it."], "members": [{"member": "F", "note": "Its own record lists a doubt.", "r²SCAN+rVV10": 4.51, "HSE06-D3(BJ)": 4.58, "rev-vdW-DF2": 3.74, "RPBE": 3.27}, {"member": "Cl", "note": "Its own record lists a doubt.", "r²SCAN+rVV10": 5.19, "HSE06-D3(BJ)": 5.45, "rev-vdW-DF2": 4.48, "RPBE": 3.72}], "agreement": {"margin": 0.03, "all methods but RPBE": {"on_each_member's_sign": {"agree": 2, "disagree": 0}, "on_each_pair's_order": {"agree": 1, "disagree": 0}}, "all methods": {"on_each_member's_sign": {"agree": 2, "disagree": 0}, "on_each_pair's_order": {"agree": 1, "disagree": 0}}, "HSE06-D3(BJ) against r²SCAN+rVV10": {"on_each_member's_sign": {"agree": 2, "disagree": 0}, "on_each_pair's_order": {"agree": 1, "disagree": 0}, "mean_difference": 0.165, "mean_absolute_difference_as_percent_of_the_mean_size": 3.4, "mean_absolute_difference_in_changes_between_members_as_percent_of_their_mean_size": 27.9}, "rev-vdW-DF2 against r²SCAN+rVV10": {"on_each_member's_sign": {"agree": 2, "disagree": 0}, "on_each_pair's_order": {"agree": 1, "disagree": 0}, "mean_difference": -0.74, "mean_absolute_difference_as_percent_of_the_mean_size": 15.3, "mean_absolute_difference_in_changes_between_members_as_percent_of_their_mean_size": 8.8}, "RPBE against r²SCAN+rVV10": {"on_each_member's_sign": {"agree": 2, "disagree": 0}, "on_each_pair's_order": {"agree": 1, "disagree": 0}, "mean_difference": -1.35, "mean_absolute_difference_as_percent_of_the_mean_size": 27.9, "mean_absolute_difference_in_changes_between_members_as_percent_of_their_mean_size": 33.8}}}, {"quantity": "the reaction energy, in eV", "methods_and_checks": ["Plane-wave PAW DFT on slabs in VASP 6.6.1, with no zero-point terms. A learned potential proposed the structures, r²SCAN+rVV10 converged them, and any other method is a single point on those. Against seven measured activation energies of eliminations from silanes, halodisilanes and germanes in the gas, r²SCAN+rVV10 with zero-point terms was off by 0.18 eV on average (8%), and missed our mark on the changes between like reactions (0.28 eV off, or about 100% of their mean size). On those molecules ωB97M-V (7%) and CCSD(T) (5%) met our marks. Taking SiF₂, SiCl₂, GeCl₂ or GeBr₂ out of a whole dimer on a perfect (100) terrace needed about twice the energy that their measured desorption temperatures imply (2.1 eV or 93% more, for an assumed prefactor of 10¹⁴ per second), which missed our mark, so a real face probably loses them by another route. These checks, and any counts of repeated searches, are from calculations in our DFT code, another code. The quickest 26 of 28 steps that were searched afresh in both codes had the same sort of outcome, though in one a search found only a part of the path. Their r²SCAN+rVV10 barriers and other energies differed by a mean 0.018 eV (under 2%), and by at most 0.05 eV but for two reaction energies (0.13 and 0.28 eV), whose searches probably found different products. The other 2 weren't compared. RPBE has no dispersion term, so can put a state that dispersion binds, as it does a large adsorbed molecule, far too high. The methods' agreement is therefore also counted without it."], "members": [{"member": "F", "note": "Its own record lists a doubt.", "r²SCAN+rVV10": 4.51, "HSE06-D3(BJ)": 4.58, "rev-vdW-DF2": 3.74, "RPBE": 3.27}, {"member": "Cl", "note": "Its own record lists a doubt.", "r²SCAN+rVV10": 5.19, "HSE06-D3(BJ)": 5.45, "rev-vdW-DF2": 4.48, "RPBE": 3.5}], "agreement": {"margin": 0.03, "all methods but RPBE": {"on_each_member's_sign": {"agree": 2, "disagree": 0}, "on_each_pair's_order": {"agree": 1, "disagree": 0}}, "all methods": {"on_each_member's_sign": {"agree": 2, "disagree": 0}, "on_each_pair's_order": {"agree": 1, "disagree": 0}}, "HSE06-D3(BJ) against r²SCAN+rVV10": {"on_each_member's_sign": {"agree": 2, "disagree": 0}, "on_each_pair's_order": {"agree": 1, "disagree": 0}, "mean_difference": 0.165, "mean_absolute_difference_as_percent_of_the_mean_size": 3.4, "mean_absolute_difference_in_changes_between_members_as_percent_of_their_mean_size": 27.9}, "rev-vdW-DF2 against r²SCAN+rVV10": {"on_each_member's_sign": {"agree": 2, "disagree": 0}, "on_each_pair's_order": {"agree": 1, "disagree": 0}, "mean_difference": -0.74, "mean_absolute_difference_as_percent_of_the_mean_size": 15.3, "mean_absolute_difference_in_changes_between_members_as_percent_of_their_mean_size": 8.8}, "RPBE against r²SCAN+rVV10": {"on_each_member's_sign": {"agree": 2, "disagree": 0}, "on_each_pair's_order": {"agree": 1, "disagree": 0}, "mean_difference": -1.47, "mean_absolute_difference_as_percent_of_the_mean_size": 30.2, "mean_absolute_difference_in_changes_between_members_as_percent_of_their_mean_size": 66.2}}}]}